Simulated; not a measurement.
{"formula": "YInWO6", "space_group": "P4_2nm", "property": "Pockels effect", "method": {"name": "r²SCAN perturbation theory for χ⁽²⁾, the Raman tensors, the Born charges and the vibrations at Γ, in a clamped cell at 0 K and at low optical frequency", "program": "The DFT code, with our own scripts for combining those by Veithen, Gonze and Ghosez's formula", "known_error": "In our tests on ten bulk crystals with gaps over 1.5 eV in r²SCAN, a main entry was typically 16% from the measured one and 0.6 to 1.3 times it, but three or four times off against films of AlN and GaN, and other entries were rougher."}, "notes": ["r is in Voigt's notation, with x, y and z along a, b and c. Symmetry gives the entries that aren't listed, and all change sign in the inverted crystal.", "Each largest value is over all polarisations of the light and directions of the field. The field's sense, which isn't given, is the one that makes r positive, and its parts' signs follow that.", "A field E changes the refractive index n by −n³rE/2.", "The values leave out spin–orbit coupling.", "The remaining notes are on the crystal's structure and ground state.", "The gap in r²SCAN is typically 20 to 30% too narrow, by our tests."], "values": {"largest_r_pm_per_V": 4.97, "largest_n3r_pm_per_V": 54.3, "largest_n3r_over_the_permittivity_along_the_field_pm_per_V": 2.52, "of_the_largest_r": {"light_polarised": "along c", "field": "along c", "electrons_part_pm_per_V": 0.26, "ions_part_pm_per_V": 4.71, "clamped_permittivity_along_the_field": 21.5, "vibrations_that_give_most": [{"frequency_cm-1": 329, "part_pm_per_V": 4.02, "kinetic_energy": "71% on O and 29% on W"}, {"frequency_cm-1": 246, "part_pm_per_V": 0.73, "kinetic_energy": "56% on Y, 27% on W and 10% on O"}]}, "r_pm_per_V": {"r33": 4.97, "r51": 1.07, "r13": 0.99}, "electrons_parts_pm_per_V": {"r33": 0.26, "r51": 0.59, "r13": 0.64}, "ions_parts_pm_per_V": {"r33": 4.71, "r51": 0.48, "r13": 0.35}, "refractive_indices_for_light_polarised": {"across c": 2.135, "along c": 2.22}}, "structure": {"cell": {"a": 4.895, "c": 9.72}, "sites": [["Y", "2a", 0, 0, 0], ["In", "2a", 0, 0, 0.3306], ["W", "2a", 0, 0, 0.6669], ["O", "4c", 0.1806, 0.1806, 0.514], ["O", "4c", 0.1905, 0.1905, 0.8077], ["O", "4c", 0.2213, 0.2213, 0.1706]], "relaxed_in": "r²SCAN", "starting_structure": "a calculated one from the Alexandria database"}, "ground_state": {"method": "r²SCAN", "program": "dft", "energy_above_hull_meV_per_atom": 68, "magnetic_order": "none"}, "notes_on_the_results": {"notes": ["The electrons' response keeps r²SCAN's own gap, which is about 2.8 eV on its k-mesh, though a mesh can miss the band edges. The cell is clamped, as above its acoustic resonances, so the part that a piezoelectric strain adds is left out.", "The product n³r is largest for about the same light and field as r.", "The ratio of n³r to the clamped permittivity along the field is largest for about the same light and field as r."]}, "run_times": {"this_property": ["r²SCAN DFPT Raman tensors and χ⁽²⁾ with their ground state (18 atoms, 75 k-points, further k-points of its own for the field's response): 36 s on 16 vCPUs (AMD EPYC).", "r²SCAN DFPT Γ-point phonons, permittivity and Born charges with their ground state (18 atoms, 64 k-points, further k-points of its own for the field's response): 37 s on 16 vCPUs (AMD EPYC).", "Together these used 19 vCPU-minutes."]}}